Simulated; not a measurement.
{"formula": "ZnB12O14(OH)10", "space_group": "P2_1/c", "property": "the band gap in LAK, TASK, mTASK or HLE17, semilocal stand-ins for a hybrid", "method": {"name": "a meta-GGA made for gaps, starting from the crystal as relaxed in r²SCAN+rVV10", "program": "VASP 6.6.1", "settings": {"functional": "HLE17"}, "run_in": "HLE17", "in_general": "Each meta-GGA is self-consistent on the ground state's structure and magnetic order, without spin–orbit coupling. Against measured gaps, our mean signed errors for s–p semiconductors and for insulators over 4.5 eV were: TASK +0.1 and −0.5 eV, mTASK +0.4 and +0.5, LAK −0.2 and −2.4, HLE17 −0.3 and −1.7, and r²SCAN −0.6 and −2.5. All were low for oxides with empty d shells, and TASK averaged −0.7 in oxides and fluorides. VASP gives the levels, and our own scripts find the band edges. Any check in GPAW calls Libxc through a wrapper of our own for LAK and HLE17, and makes some of its PAW files afresh.", "caveats": ["HLE17's authors scaled its exchange and correlation empirically, partly to match semiconductors' measured band gaps, and this crystal may have been among those used."]}, "values": {"band_gap_in_HLE17_in_eV": 7.69, "excess_of_the_least_direct_gap_over_the_band_gap_in_HLE17_in_eV": 0.02}, "structure": {"cell": {"a": 11.416, "b": 8.519, "c": 8.615, "beta": 102.65}, "sites": [["Zn", "2a", 0, 0, 0], ["H", "4e", 0.1827, 0.117, 0.3492], ["H", "4e", 0.2093, 0.6421, 0.5066], ["H", "4e", 0.2659, 0.5925, 0.0693], ["H", "4e", 0.3235, 0.2252, 0.7043], ["H", "4e", 0.41, 0.0988, 0.9317], ["B", "4e", 0.0201, 0.247, 0.7511], ["B", "4e", 0.0861, 0.5184, 0.2037], ["B", "4e", 0.1471, 0.2039, 0.557], ["B", "4e", 0.2825, 0.0396, 0.14], ["B", "4e", 0.3512, 0.6011, 0.897], ["B", "4e", 0.4745, 0.5987, 0.7077], ["O", "4e", 0.0106, 0.0775, 0.7678], ["O", "4e", 0.0495, 0.2133, 0.1], ["O", "4e", 0.0842, 0.6762, 0.222], ["O", "4e", 0.1309, 0.202, 0.3812], ["O", "4e", 0.1606, 0.455, 0.116], ["O", "4e", 0.1864, 0.5353, 0.5252], ["O", "4e", 0.2653, 0.2142, 0.1194], ["O", "4e", 0.2751, 0.0033, 0.3042], ["O", "4e", 0.3293, 0.6539, 0.0373], ["O", "4e", 0.3985, 0.0006, 0.1103], ["O", "4e", 0.4196, 0.1422, 0.8295], ["O", "4e", 0.4514, 0.8464, 0.3483]], "relaxed_in": "r²SCAN+rVV10", "starting_structure": "a measured one from the Crystallography Open Database"}, "notes_on_the_results": {"notes": ["Band gap in HLE17, by VASP, on the structure that r²SCAN+rVV10 gave: 7.69 eV, indirect, from the zone-boundary point k = (0, 0.5, 0.5) to Γ. The least direct gap is 7.71 eV, at Γ. Here k is in the reciprocal axes of the conventional cell.", "Band gap in r²SCAN+rVV10 itself, by our DFT code in the ground state: 6.39 eV, direct, at Γ."]}, "run_times": {"this_calculation": ["VASP, HLE17 ground state and band-edge search (94 atoms, 12 k-points): 94 min on 16 vCPUs (AMD EPYC)."]}}